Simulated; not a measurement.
{"formula": "ZnSe", "space_group": "F-43m", "property": "the electronic and static permittivities, Born charges and optical vibrations at Γ", "method": {"name": "the dielectric response, starting from the crystal as relaxed in PBE+D3", "program": "our DFT code", "run_in": "PBE+D3", "as_run": ["Our DFT code calculated the response to a field and the vibrations at Γ by perturbation theory in PBE+D3, for the relaxed crystal. The k-mesh may be coarse for the vibrations. It wasn't refined further, since a small error in their forces would change the static permittivity by under 4%."], "by_quantity": ["birefringence: PBE+D3, of the electrons alone, at long wavelengths; in size", "refractive index: PBE+D3, of the electrons alone, at long wavelengths"], "in_general": "Perturbation theory gives the electronic permittivity and, except in most magnets, the Born charges. Where it can't take the ground state's functional, another stands in. Harmonic vibrations give the ions' part. Against measurements, r²SCAN's electronic permittivity was typically 5% off (HSE06's 2%), at worst 31% high or 66% low, and the top frequency 3%. Across 120 crystals, r²SCAN's static permittivity was typically 4% off below 20, and 21% above. Our DFT code gives the electrons' response and force constants. A repeat uses VASP. Our own scripts take slopes where runs give only forces or Berry phases, impose symmetry and sum rules, find the modes, and apply Gonze and Lee's formulas.", "caveats": ["In our tests r²SCAN's ε∞ was 7% above measurement in GaAs, but 29% in Cu₂O, whose band edge has d states."]}, "caution": "Some of these results are doubtful; see the notes after them.", "values": {"electronic_permittivity": 7.25, "static_permittivity": 10.2, "refractive_index": 2.692, "birefringence": 0, "lowest_optical_vibration_at_Γ_in_cm⁻¹": 208, "highest_vibration_at_Γ_without_the_longitudinal_shift_in_cm⁻¹": 208, "highest_vibration_at_Γ_with_the_longitudinal_shift_in_cm⁻¹": 247}, "structure": {"cell": {"a": 5.656}, "sites": [["Zn", "4a", 0, 0, 0], ["Se", "4c", 0.25, 0.25, 0.25]], "relaxed_in": "PBE+D3", "starting_structure": "a measured one from the Crystallography Open Database"}, "notes_on_the_results": {"notes": ["Our DFT code calculated the response to a field and the vibrations at Γ by perturbation theory in PBE+D3, for the relaxed crystal. The k-mesh may be coarse for the vibrations. It wasn't refined further, since a small error in their forces would change the static permittivity by under 4%.", "Electronic permittivity ε∞, with the ions held: 7.25. Well below the gap and above the vibrations, the mean gives a refractive index of 2.692. In PBE+D3, whose gaps are usually too narrow, the least direct gap is only 1.31 eV, so the index and the figures that follow from it may be too large. In our tests r²SCAN's ε∞ was 7% above measurement in GaAs, but 29% in Cu₂O, whose band edge has d states.", "Born charges in e, as means over directions: Zn +2.04, Se −2.04.", "Static permittivity, with the ions free and the cell held: 10.2. The ions' part comes from the vibration at 208 cm⁻¹, whose kinetic energy is 55% Zn and 45% Se.", "Optical vibrations at Γ, without the longitudinal shift, in cm⁻¹: 208* (×3). Those marked * are infrared-active. With the field that a long polar wave brings, the highest frequency in any direction is 247 cm⁻¹."], "on_the_method": {"caveats": ["In PBE+D3, whose gaps are usually too narrow, the least direct gap is only 1.31 eV, so the index and the figures that follow from it may be too large."]}}, "run_times": {"this_calculation": ["Our DFT code, PBE+D3 DFPT Γ-point phonons, permittivity and Born charges with their ground state (2 atoms, 8×8×8 k-mesh, 10×10×10 non-uniform k-mesh for the field's response in a reduced basis): 62 s on 4 vCPUs (Intel Xeon)."]}}